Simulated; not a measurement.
{"formula": "Au5In4Al", "space_group": "P1", "property": "Bader charges", "method": {"name": "r²SCAN, with Bader's analysis of the density", "program": "our DFT code", "known_error": "In our tests on over 100 crystals, our DFT code's and VASP's mean charges of an element differed by 0.01 e in the median, and by about 0.3 e at most, in perchlorates, where our DFT code's match a calculation with all the electrons."}, "notes": ["Sites are numbered by element in the order of the structure's list, and are given only where an element's atoms differ by 0.05 e or more.", "A Bader charge is not an oxidation state: in a salt it's usually smaller, and in an alloy it also counts how the atoms share the space.", "Our own script averages the atoms' charges, and gives any maximum of the density on a bond between two like atoms of a non-metal or metalloid to those atoms.", "Electrons between the atoms, as in an electride, count as an atom's unless the density has a maximum there.", "The values leave out spin–orbit coupling."], "structure": {"cell": {"a": 4.625, "b": 6.909, "c": 7.153, "alpha": 77.75, "beta": 80.98, "gamma": 71.58}, "sites": [["Au", "1a", 0, 0, 0], ["Au", "1a", 0.156, 0.5264, 0.4066], ["Au", "1a", 0.3066, 0.0647, 0.4268], ["Au", "1a", 0.6003, 0.9196, 0.771], ["Au", "1a", 0.7443, 0.3036, 0.2563], ["In", "1a", 0.2244, 0.6834, 0.7385], ["In", "1a", 0.3047, 0.2967, 0.0242], ["In", "1a", 0.5758, 0.7356, 0.1651], ["In", "1a", 0.798, 0.3028, 0.6607], ["Al", "1a", 0.8836, 0.9026, 0.4039]], "relaxed_in": "r²SCAN", "starting_structure": "a calculated one from the Alexandria database"}, "values": {"mean_charges_e": {"Au": -0.84, "In": 0.59, "Al": 1.84}, "charges_of_unlike_sites_e": {"Au1": -0.71, "Au2": -0.94, "Au3": -1.07, "Au4": -0.77, "Au5": -0.72, "In1": 0.53, "In2": 0.58, "In3": 0.67, "In4": 0.6}, "mean_basin_volumes_Å3": {"Au": 23.9, "In": 21.0, "Al": 7.3}}, "ground_state": {"method": "r²SCAN", "program": "our DFT code", "energy_above_hull_meV_per_atom": 96, "magnetic_order": "none"}, "run_times": {"this_property": ["Our DFT code, r²SCAN single point with Bader charges (10 atoms, 462 k-points): 41 s on 16 vCPUs (AMD EPYC)."]}}